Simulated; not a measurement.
{"formula": "K2ThSeS2", "space_group": "C2/m", "property": "point defect", "of": {"defect": "Se vacancy"}, "method": {"name": "DD-RSH-CAM supercell at one k-point, with the atoms held where r²SCAN+rVV10 left them after a search in PBEsol, and corrected for its size", "program": "VASP 6.6.1, with our DFT code for the band gap and the permittivities, and pydefect 0.10.1 for the correction", "known_error": "Seven anion vacancies' levels were 0.2 eV from measured ones on average."}, "notes": ["Charges from +2 to 0 were calculated, in a supercell of 48 atoms whose images lie 11.7 Å apart. There, at one mean-value k-point, away from Γ, VASP relaxed six defect structures with PBEsol, and then, with r²SCAN+rVV10, the best at each charge that the defect held. A relaxation stops, often at its first step in the second functional, once it is predicted to gain under 4 meV more in the first or 8 meV in the second, and that gain is counted. One that runs out of steps may have up to 50 meV left. The size correction (after Kumagai and Oba) uses a static permittivity of 7.9 to 12.6 by axis.", "The remaining notes are on the crystal's structure and ground state.", "The gap in r²SCAN+rVV10 is typically 20 to 30% too narrow, by our tests."], "caution": "Some of these results are doubtful; see the notes after them.", "values": {"host_band_gap_eV": 4.47, "stable_charges": [2, 1, 0], "further_charges_may_be_stable": true, "transition_levels": [{"charges": "+2/+1", "above_valence_band_eV": 2.68, "below_conduction_band_eV": 1.8}, {"charges": "+1/0", "above_valence_band_eV": 3.57, "below_conduction_band_eV": 0.9}]}, "structure": {"cell": {"a": 7.461, "b": 12.997, "c": 7.827, "beta": 109.2}, "sites": [["K", "2a", 0, 0, 0], ["K", "2d", 0, 0.5, 0.5], ["K", "4g", 0, 0.3378, 0], ["Th", "4h", 0, 0.1721, 0.5], ["Se", "4i", 0.2124, 0, 0.7196], ["S", "8j", 0.2424, 0.1845, 0.291]], "relaxed_in": "r²SCAN+rVV10", "starting_structure": "a calculated one, made by putting other elements into a structure from the Materials Project or the Crystallography Open Database and relaxing it with the learned potential PET-OMat"}, "ground_state": {"method": "r²SCAN+rVV10", "program": "our DFT code", "energy_above_hull_meV_per_atom": 6, "magnetic_order": "none"}, "notes_on_the_results": {"notes": ["VASP then ran DD-RSH-CAM on three of the defect's structures and on the perfect cell, with the atoms held. Those are the states that were stable in r²SCAN or might become so, and the hybrid hasn't tested any other charge. The valence-band top is the perfect cell's highest level, moved by r²SCAN's step from its k-point to the true top, and the gap of 4.5 eV is DD-RSH-CAM's by our DFT code. These values leave out spin–orbit coupling, which narrows the ground state's gap by 0.06 eV. DD-RSH-CAM's share of exact exchange falls from 100% at short range to 24% at long range, which is the inverse of the crystal's electronic permittivity, and is half way between at 0.4 Å. Where a band edge is made of f levels, DD-RSH-CAM's gap can be far too wide. In our tests of CeO₂ and ThO₂, whose f shells are empty, it is 5.0 and 7.3 eV, where HSE06 gives 3.6 and 6.1.", "As the Fermi level rises through the gap, the defect's charge goes from +2 to +1, then 0. (+2/+1) lies 2.68 eV above the valence-band top and 1.80 eV below the conduction-band bottom. (+1/0) lies 3.57 eV above the valence-band top and 0.90 eV below the conduction-band bottom. No negative state was found to be stable in the gap.", "Counting from the valence-band top, the study from r²SCAN+rVV10's energies, in HSE06's gap of 3.7 eV, has (+2/+1) at 1.89 eV; (+1/0) at 3.01 eV. That puts (+2/+1) 1.77 eV and (+1/0) 0.66 eV below HSE06's conduction-band bottom.", "At a charge of +2, its 2 nearest Th (at first 2.95 Å away) move about 0.35 Å outwards, and its 4 nearest K (at first 3.10 to 3.28 Å away) move by up to 0.2 Å outwards and 0.1 Å inwards. At a charge of +1, with one unpaired electron and 60% of the atoms' spin on two Th and one K, its 2 nearest Th (at first 2.95 Å away) move about 0.15 Å outwards, and its 4 nearest K (at first 3.10 to 3.28 Å away) move by up to 0.2 Å inwards. At a charge of 0, its 2 nearest Th (at first 2.95 Å away) move by under 0.05 Å on average, and its 4 nearest K (at first 3.10 to 3.28 Å away) move by up to 0.2 Å inwards.", "Much of the conduction-band bottom lies on Th, whose 5f levels r²SCAN+rVV10 misplaces, so the defect's levels are less sure than usual. No run was made at a negative charge, since the search stops where PBEsol shows no level of the defect's own for more electrons, so such a state isn't ruled out."]}, "run_times": {"this_property": ["Our DFT code, r²SCAN DFPT permittivity and Born charges with their ground state (12 atoms, 3×3×3 k-mesh, further k-points of its own for the field's response): 17 s on 16 vCPUs (Intel Xeon).", "Our DFT code, RPA@r²SCAN dielectric matrix at one q-point with its ground state (12 atoms, 3 k-points, 1,495 empty bands, 150 eV screening cutoff): 59 s on 16 vCPUs (Intel Xeon).", "Our DFT code, DD-RSH-CAM single point (12 atoms, 20 k-points): 2.0 min on 16 vCPUs (Intel Xeon).", "Our DFT code, DD-RSH-CAM's screened stand-in single point with band energies (12 atoms, 20 k-points, bands at 1 k-point): 3.1 min on 16 vCPUs (Intel Xeon).", "Our DFT code, r²SCAN single point, 2 runs (12 atoms): 9 s (3×3×3 k-mesh) and 28 s (108 k-points) on 4 vCPUs (Intel Xeon).", "Our DFT code, r²SCAN single point with band energies (12 atoms, 3×3×3 k-mesh, bands at 69 k-points): 14 s on 16 vCPUs (Intel Xeon).", "Our DFT code, r²SCAN single point with band energies, 2 runs (12 atoms): 16 s (3×3×3 k-mesh, bands at 10 k-points) and 23 s (4×4×4 k-mesh, bands at 4 k-points) on 4 vCPUs (Intel Xeon).", "Our DFT code, HSE06 single point with band energies (12 atoms, 20 k-points, bands at 1 k-point): 59 s on 16 vCPUs (Intel Xeon).", "Our DFT code, r²SCAN DFPT Γ-point phonons, permittivity and Born charges with their ground state (12 atoms, 3×3×3 k-mesh, further k-points of its own for the field's response): 19 s on 16 vCPUs (AMD EPYC).", "pydefect, finite-size charge corrections, 8 runs: 2 to 3 s each on 4 vCPUs (AMD EPYC), summing to 17 s.", "Its runs, timed or not, include those on the perfect crystal, and the semilocal search for the defect's structures."]}}